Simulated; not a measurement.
{"material": "amorphous SnO₂", "defect": "P in place of O", "method": "These results are calculated by density functional theory, in the hybrid HSE06 unless a key names another functional. The film is modelled by 6 periodic cells, with no surface, which were chosen from 8 for a low energy and a wide gap. First the learned potential PET-MAD-S 1.6 quenched them from the melt at about 60 K/ps, with springs to keep hot anions from pairing. r²SCAN then aged each by keeping whichever of over 100 local disturbances lowered it, and r²SCAN+rVV10 relaxed it to zero stress. Plain r²SCAN then relaxed its atoms once more. Each site is a random O atom of a cell. The film only relaxes about the defect, and isn't melted or annealed with it, so an impurity that was there during growth may be bonded otherwise. Our plane-wave PAW DFT code relaxed each charge at fixed volume and spin, first in r²SCAN (500 eV) from distorted starts and from the neighbouring charges' structures, and then in HSE06 (450 eV) from the best of those, at the k-point (¼, ¼, ¼), with Γ too for the band edges. Spin–orbit coupling and zero-point motion are left out. Charged cells have Kumagai and Oba's correction, and vertical levels that of Gake et al., both in our own code, with the film's dielectric constants from perturbation theory in r²SCAN, at Γ in one to three of its cells.", "known_error": "In our tests, mostly on vacancies, H and main-group guests in oxides and nitrides, a site's thermodynamic level in HSE06 moved by 0.05 eV in VASP at the same structures (root mean square), by 0.2 in a cell four times as large, and by 0.2 with 60% more starts, which moved a mean of six sites by 0.1. Most hardly moved, and a few by 1 eV or more. Those starts moved HSE06's vertical levels by 0.4 eV, and formation energies in both HSE06 and r²SCAN by 0.2, apart from two sites in Si₃N₄. Where we compared them, HSE06's gaps of such cells lay from about 1.5 eV under measured ones (SiO₂ and AlN) to about 1 over (Nb₂O₅), so whether a level near an edge is in a real film's gap isn't settled.", "check_against_measurements": "In HSE06, eleven vertical levels in amorphous oxides were 0.9 eV from measured absorption, photoemission and detrapping energies (root mean square), which misses our bar of 0.6, though an absorption also has the attraction that these leave out. The error in a change was 1.2 eV, against 2.1 for predicting none. HSE06's thermodynamic levels in two silicate glasses failed against redox potentials in melts: under 80% of pairs were in order, and changes were worse than predicting none. A melt compensates each charge and these cells don't, and the errors follow the defect's charge, by about 1 eV for each unit.", "warnings": [], "definitions": "A level is the Fermi level at which two relaxed charges are equal in energy, whatever barrier lies between them. A vertical level keeps the atoms of its first charge, and has no attraction between electron and hole. Each method's edges are its own highest filled and lowest empty levels of the same cell with nothing added. They can be tail states, and they and the film's own traps can lie on the miscoordinated atoms that a fast quench leaves. U is the level at which a charge gains an electron less that at which it loses one. It is given only at sites where every carrier is on or beside the defect, so its mean needn't be the difference of the mean levels. A carrier counts as spread if under about half of it lies in a sphere of 15 atoms' volume. So small a cell can't hold a shallow, hydrogen-like state. A state with no unpaired electron is spin-restricted. Each method has its own state of each charge, which is the lowest that it found, except that one with a spread carrier has to be 0.7 eV lower to count, and one with a carrier trapped elsewhere 0.5 eV. Charges that weren't tried can be lower, as the film itself can trap further carriers. A bond is any contact within 0.45 Å of the covalent radii's sum that no third atom bridges at over 80°. Formation energies have the Fermi level at the method's own valence edge, and exchange atoms with black P and O₂ molecules. They leave out what the glass itself gained, where undoing the defect shows a gain. An atom's spin or share is that in its Voronoi cell.", "charges_tried": ["+1", "0", "−1"], "site": "1 of 6", "place_angstrom": [5.11, 10.48, 3.61], "bonds_of_the_O_that_was_there_in_r2scan": "Sn at 2.04, Sn at 2.14, Sn at 2.28 Å", "the_host_cells_atoms_by_number_of_bonds_in_r2scan": {"O": {"2": 5, "3": 62, "4": 3}, "Sn": {"5": 4, "6": 29, "7": 2}}, "structure_before_relaxing_made_from_the_r2scan_host": {"lattice_angstrom": [[10.602, -0.053, 0.239], [-0.054, 11.12, -0.264], [0.242, -0.263, 10.924]], "positions_angstrom": {"O1": [1.65, 2.74, 5.68], "O2": [2.66, 5.49, 4.96], "O3": [7.41, 0.37, 5.89], "O4": [7.92, 1.94, 10.71], "O5": [7.89, 7.02, 9.37], "O6": [4.14, 10.23, 9.63], "O7": [2.91, 3.25, 3.35], "O8": [1.44, 6.96, 2.18], "O9": [3.65, 5.37, 1.95], "O10": [7.03, 9.07, 6.51], "O11": [3.47, 8.07, 3.47], "O12": [10.65, 2.33, 10.8], "O13": [3.92, 4.09, 7.29], "O14": [6.04, 5.16, 8.95], "O15": [4.78, 7.56, 8.81], "O16": [9.92, 7.52, 5.98], "O17": [1.2, 3.6, 8.35], "O18": [5.1, 0.08, 7.73], "O19": [2.6, 2.43, 0.7], "O20": [1.76, 8.04, 5.67], "O21": [6.8, 9.24, 9.36], "O22": [4.66, 9.25, 1.39], "O23": [6.0, 4.23, 0.2], "O24": [6.29, 0.24, 0.86], "O25": [1.23, 9.69, 3.37], "O26": [10.28, 8.67, 0.26], "O27": [3.11, 0.75, 3.04], "O28": [4.24, 9.07, 6.22], "O29": [2.21, -0.26, 6.39], "O30": [0.73, 4.78, 10.64], "O31": [10.18, 0.69, 7.74], "O32": [8.98, 3.09, 8.54], "O33": [6.59, 1.6, 3.68], "O34": [6.72, 6.08, 1.84], "O35": [3.02, 1.63, 8.25], "O36": [5.17, 6.5, 6.67], "O37": [0.28, 1.32, 3.95], "O38": [4.67, 1.36, 5.63], "O39": [7.97, 6.03, 4.22], "O40": [9.54, 6.23, 1.57], "O41": [0.48, 0.4, 1.63], "O42": [7.64, 8.59, 0.93], "O43": [5.81, 3.66, 4.88], "O44": [5.17, 2.55, 1.91], "O45": [4.93, 7.05, 0.31], "O46": [6.6, 2.84, 7.31], "O47": [5.47, 1.95, 9.53], "O48": [8.61, 4.67, 10.46], "O49": [2.73, 6.84, 10.25], "O50": [7.82, 0.35, 8.64], "O51": [9.52, 8.58, 3.3], "O52": [3.47, 4.07, 9.98], "O53": [8.45, 3.22, 2.33], "O54": [2.49, 6.27, 7.48], "O55": [9.6, 10.63, 10.35], "O56": [7.67, 5.95, 6.82], "O57": [8.22, 11.07, 2.39], "O58": [10.66, 5.15, 7.08], "O59": [10.64, 6.65, 9.26], "O60": [1.75, 9.07, 8.59], "O61": [0.66, 3.79, 2.19], "O62": [6.53, 8.31, 3.24], "O63": [2.26, 9.52, 0.71], "O64": [1.62, 0.42, 9.66], "O65": [8.85, 3.56, 5.44], "O66": [9.93, 10.46, 5.32], "O67": [9.52, 8.97, 8.14], "O68": [0.2, 5.81, 4.02], "O69": [4.99, 6.31, 4.19], "Sn70": [1.95, 5.13, 3.09], "Sn71": [6.92, 5.88, 10.75], "Sn72": [9.34, 5.52, 5.63], "Sn73": [7.15, 1.9, 1.73], "Sn74": [8.64, 10.34, 6.86], "Sn75": [3.64, 7.3, 5.5], "Sn76": [6.51, 9.97, 2.09], "Sn77": [0.96, 10.14, 10.61], "Sn78": [3.13, 9.88, 2.65], "Sn79": [7.07, 3.28, 9.33], "Sn80": [10.19, 4.69, 9.04], "Sn81": [4.15, 3.81, 0.77], "Sn82": [4.93, 7.07, 2.36], "Sn83": [4.71, 2.22, 7.49], "Sn84": [6.59, 7.56, 7.84], "Sn85": [0.79, 0.98, 5.91], "Sn86": [2.92, 10.64, 7.94], "Sn87": [4.02, 8.39, 10.51], "Sn88": [3.98, 5.65, 8.75], "Sn89": [5.54, 10.44, 5.61], "Sn90": [6.33, 5.49, 5.34], "Sn91": [4.56, 2.13, 3.8], "Sn92": [0.55, 7.86, 4.03], "Sn93": [9.67, 4.19, 1.18], "Sn94": [8.71, 8.8, 10.06], "Sn95": [9.99, 10.62, 3.24], "Sn96": [6.08, -0.03, 9.67], "Sn97": [1.54, 1.96, 2.46], "Sn98": [2.0, 2.49, 9.81], "Sn99": [9.46, 1.25, 9.55], "Sn100": [8.16, 7.27, 2.6], "Sn101": [7.34, 2.36, 5.42], "Sn102": [0.69, 6.99, 0.25], "Sn103": [2.0, 4.42, 6.6], "Sn104": [0.64, 7.77, 7.4], "P105": [5.11, 10.48, 3.61]}}, "gap_in_hse06_ev": 2.41, "gap_in_r2scan_ev": 1.31, "levels": [{"charges": "+1/0", "above_valence_edge_in_hse06_ev": 3.21, "below_conduction_edge_in_hse06_ev": -0.8, "notes_on_hse06": ["Here it lies above the conduction edge, so charge 0 is at best metastable.", "Here a carrier lies mainly on the film's atoms beyond the defect's first neighbours at charge +1 and 0, in a trap that the film has anyway or that the defect made."]}, {"charges": "0/−1", "above_valence_edge_in_hse06_ev": 3.07, "below_conduction_edge_in_hse06_ev": -0.66, "notes_on_hse06": ["Here it lies above the conduction edge, so charge −1 is at best metastable.", "Here a carrier lies mainly on the film's atoms beyond the defect's first neighbours at charge 0 and −1, in a trap that the film has anyway or that the defect made."]}, {"charges": "+1/−1", "above_valence_edge_in_hse06_ev": 3.14, "below_conduction_edge_in_hse06_ev": -0.73, "above_valence_edge_in_r2scan_ev": 2.39, "notes_on_hse06": ["Here it lies above the conduction edge, so charge −1 is at best metastable.", "Here a carrier lies mainly on the film's atoms beyond the defect's first neighbours at charge +1 and −1, in a trap that the film has anyway or that the defect made."]}], "states_in_hse06": [{"charge": "+1", "unpaired_electrons": 0, "carriers": "some trapped elsewhere in the film", "lowest_of_the_charges_tried_at_fermi_levels": "throughout the gap", "formation_energy_in_r2scan_ev": 1.46, "correction_included_in_hse06_ev": 0.42, "bonds_of_the_added_P": "O at 1.52, O at 1.53, Sn at 2.47, Sn at 2.48 Å", "new_bonds_between_anions": ["O27–P105 at 1.53 Å", "O33–P105 at 1.52 Å"], "trapped_pairs": [{"what": "a pair of electrons", "mainly_on": [{"atom": "Sn97", "share": 0.36, "from_the_added_atom_angstrom": 4.5, "bonds": "O at 2.07, O at 2.15, O at 2.35 Å"}, {"atom": "O41", "share": 0.14, "from_the_added_atom_angstrom": 5.2, "bonds": "Sn at 1.94, Sn at 2.03 Å"}]}], "other_minima": [{"uncorrected_energy_over_this_in_hse06_ev": 0.3, "unpaired_electrons": 0, "carriers": "some spread over the cell"}], "unpaired_electrons_tried_in_either_method": [0, 2], "starts": {"HSE06": 4, "r²SCAN": 17}, "largest_force_ev_per_angstrom": 0.023, "relaxed_positions_of_atoms_that_moved_over_0.15_angstrom": {"O1": [1.09, 2.62, 5.49], "O2": [2.61, 5.32, 5.07], "O3": [7.45, 0.14, 6.05], "O4": [7.93, 1.75, 10.48], "O5": [7.68, 7.27, 9.43], "O6": [4.09, 10.14, 9.3], "O7": [3.02, 3.47, 3.1], "O8": [1.52, 7.32, 1.9], "O9": [3.49, 5.53, 1.78], "O10": [7.03, 8.72, 6.66], "O11": [3.35, 7.49, 3.74], "O12": [10.68, 2.53, 10.95], "O13": [3.89, 4.2, 7.6], "O14": [6.27, 5.1, 8.83], "O15": [4.85, 7.36, 8.65], "O16": [9.74, 7.39, 6.38], "O17": [1.3, 3.43, 8.37], "O18": [4.99, 0.18, 7.3], "O19": [2.68, 2.31, 0.77], "O20": [1.61, 8.19, 5.86], "O21": [6.06, 9.24, 10.62], "O22": [4.27, 8.67, 1.6], "O23": [5.98, 4.09, 0.11], "O24": [5.79, 0.66, 0.9], "O25": [0.89, 9.72, 3.37], "O26": [10.25, 8.73, 0.11], "O27": [3.47, -0.45, 3.58], "O28": [4.03, 8.96, 6.49], "O29": [2.12, -0.06, 6.28], "O31": [9.67, 0.76, 7.69], "O33": [5.36, 1.15, 4.16], "O34": [6.84, 6.11, 1.73], "O35": [3.13, 1.47, 8.43], "O36": [5.33, 6.5, 6.12], "O37": [-0.99, 1.1, 4.43], "O38": [3.79, 2.65, 5.75], "O39": [8.2, 6.14, 4.18], "O40": [9.57, 6.4, 1.56], "O41": [0.3, 0.25, 1.59], "O42": [7.83, 8.85, 1.09], "O43": [6.54, 3.33, 4.84], "O44": [5.43, 2.9, 2.22], "O45": [4.93, 6.8, 0.13], "O46": [6.74, 2.62, 7.31], "O47": [5.53, 1.9, 9.38], "O49": [2.71, 6.99, 10.16], "O50": [7.52, -0.72, 9.04], "O51": [9.07, 8.89, 3.55], "O52": [3.45, 4.05, 10.17], "O54": [2.5, 6.43, 7.54], "O55": [9.49, 10.72, 10.44], "O56": [7.75, 5.62, 6.7], "O57": [7.75, 11.42, 2.24], "O58": [10.89, 5.01, 7.07], "O60": [1.68, 9.28, 8.59], "O61": [0.67, 4.21, 2.35], "O62": [6.31, 8.17, 3.16], "O63": [2.31, 9.7, 0.47], "O64": [1.12, 0.66, 9.54], "O65": [9.1, 3.62, 5.35], "O66": [10.07, 10.0, 5.79], "O67": [9.62, 8.99, 8.34], "O68": [0.28, 6.39, 4.05], "O69": [5.16, 5.24, 3.75], "Sn70": [1.95, 5.61, 3.12], "Sn72": [9.59, 5.49, 5.65], "Sn73": [7.12, 2.04, 1.52], "Sn74": [8.55, 10.1, 7.06], "Sn75": [3.37, 7.14, 5.82], "Sn76": [6.21, 9.93, 1.68], "Sn78": [2.47, 9.07, 2.41], "Sn80": [10.34, 4.6, 9.03], "Sn81": [4.11, 3.77, 0.97], "Sn82": [4.95, 6.83, 2.36], "Sn84": [6.59, 6.95, 7.72], "Sn85": [0.46, 0.81, 5.91], "Sn86": [3.01, 10.51, 7.61], "Sn87": [4.21, 8.36, 10.42], "Sn88": [3.77, 5.66, 8.99], "Sn89": [5.66, 9.93, 5.76], "Sn90": [6.62, 5.34, 5.05], "Sn91": [4.69, 3.12, 4.06], "Sn92": [0.05, 8.38, 4.58], "Sn93": [9.73, 4.36, 1.24], "Sn94": [8.58, 8.97, 10.07], "Sn95": [9.56, 10.78, 2.93], "Sn96": [5.87, -0.02, 9.87], "Sn97": [1.4, 2.23, 2.74], "Sn98": [2.11, 2.44, 9.91], "Sn99": [9.74, 1.31, 9.66], "Sn101": [7.96, 2.11, 5.73], "Sn102": [0.62, 7.09, 0.1], "Sn103": [2.12, 3.96, 6.51], "Sn104": [0.66, 7.81, 7.6], "P105": [4.91, 10.84, 3.57]}}, {"charge": "0", "unpaired_electrons": 1, "carriers": "some trapped elsewhere in the film", "bonds_of_the_added_P": "O at 1.52, O at 1.53, Sn at 2.47, Sn at 2.50 Å", "new_bonds_between_anions": ["O27–P105 at 1.53 Å", "O33–P105 at 1.52 Å"], "atoms_with_most_spin": [{"atom": "Sn101", "spin": 0.24, "from_the_added_atom_angstrom": 4.3, "bonds": "O at 1.97, O at 2.11, O at 2.11, O at 2.22, O at 2.35 Å"}], "trapped_pairs": [{"what": "a pair of electrons", "mainly_on": [{"atom": "Sn97", "share": 0.36, "from_the_added_atom_angstrom": 4.5, "bonds": "O at 2.08, O at 2.16, O at 2.38 Å"}, {"atom": "O41", "share": 0.14, "from_the_added_atom_angstrom": 5.2, "bonds": "Sn at 1.94, Sn at 2.02 Å"}]}], "unpaired_electrons_tried_in_either_method": [1], "starts": {"HSE06": 6, "r²SCAN": 21}, "largest_force_ev_per_angstrom": 0.037, "relaxed_positions_of_atoms_that_moved_over_0.15_angstrom": {"O1": [1.04, 2.62, 5.52], "O2": [2.61, 5.33, 5.08], "O3": [7.45, 0.03, 6.05], "O4": [7.94, 1.75, 10.48], "O5": [7.69, 7.26, 9.46], "O6": [4.11, 10.13, 9.3], "O7": [3.0, 3.52, 3.12], "O8": [1.53, 7.33, 1.89], "O9": [3.49, 5.55, 1.77], "O10": [7.02, 8.67, 6.7], "O11": [3.35, 7.5, 3.74], "O12": [10.68, 2.54, 10.96], "O13": [3.88, 4.22, 7.59], "O14": [6.28, 5.1, 8.85], "O15": [4.86, 7.36, 8.68], "O16": [9.77, 7.39, 6.39], "O17": [1.31, 3.44, 8.38], "O18": [4.98, 0.19, 7.29], "O19": [2.71, 2.33, 0.77], "O20": [1.62, 8.21, 5.86], "O21": [6.07, 9.25, 10.65], "O22": [4.27, 8.68, 1.61], "O23": [6.0, 4.08, 0.12], "O24": [5.77, 0.69, 0.91], "O25": [0.9, 9.73, 3.36], "O26": [10.26, 8.73, 0.11], "O27": [3.45, -0.42, 3.56], "O28": [4.05, 8.96, 6.49], "O29": [2.14, -0.04, 6.27], "O31": [9.69, 0.71, 7.72], "O33": [5.33, 1.18, 4.17], "O34": [6.86, 6.11, 1.75], "O35": [3.13, 1.48, 8.43], "O36": [5.32, 6.49, 6.15], "O37": [-0.89, 1.05, 4.37], "O38": [3.75, 2.65, 5.76], "O39": [8.19, 6.23, 4.21], "O40": [9.58, 6.41, 1.55], "O41": [0.33, 0.24, 1.57], "O42": [7.85, 8.88, 1.11], "O43": [6.48, 3.4, 4.89], "O44": [5.42, 2.93, 2.24], "O45": [4.96, 6.82, 0.16], "O46": [6.71, 2.66, 7.32], "O49": [2.72, 6.99, 10.17], "O50": [7.52, -0.74, 9.06], "O51": [9.1, 8.9, 3.54], "O52": [3.47, 4.07, 10.16], "O54": [2.49, 6.47, 7.55], "O55": [9.5, 10.72, 10.44], "O56": [7.76, 5.62, 6.72], "O57": [7.77, 11.44, 2.22], "O58": [10.89, 5.0, 7.07], "O60": [1.69, 9.3, 8.59], "O61": [0.67, 4.23, 2.34], "O62": [6.31, 8.2, 3.15], "O63": [2.33, 9.7, 0.46], "O64": [1.14, 0.67, 9.55], "O65": [9.06, 3.71, 5.19], "O66": [10.1, 9.97, 5.83], "O67": [9.62, 8.97, 8.36], "O68": [0.3, 6.42, 4.04], "O69": [5.16, 5.3, 3.75], "Sn70": [1.96, 5.62, 3.12], "Sn72": [9.6, 5.51, 5.65], "Sn73": [7.11, 2.06, 1.52], "Sn74": [8.55, 10.07, 7.07], "Sn75": [3.37, 7.16, 5.82], "Sn76": [6.21, 9.96, 1.71], "Sn77": [0.94, 10.2, 10.47], "Sn78": [2.48, 9.08, 2.41], "Sn80": [10.34, 4.6, 9.03], "Sn81": [4.12, 3.79, 0.96], "Sn82": [4.96, 6.84, 2.35], "Sn84": [6.6, 6.93, 7.74], "Sn85": [0.45, 0.79, 5.91], "Sn86": [3.03, 10.52, 7.6], "Sn87": [4.22, 8.36, 10.43], "Sn88": [3.75, 5.67, 8.98], "Sn89": [5.69, 9.93, 5.77], "Sn90": [6.63, 5.38, 5.04], "Sn91": [4.67, 3.16, 4.08], "Sn92": [0.06, 8.39, 4.58], "Sn93": [9.73, 4.36, 1.24], "Sn94": [8.58, 8.97, 10.09], "Sn95": [9.58, 10.77, 2.88], "Sn96": [5.87, -0.01, 9.88], "Sn97": [1.4, 2.24, 2.75], "Sn98": [2.12, 2.45, 9.92], "Sn99": [9.75, 1.31, 9.66], "Sn100": [8.15, 7.41, 2.57], "Sn101": [7.97, 2.16, 5.7], "Sn102": [0.62, 7.09, 0.1], "Sn103": [2.1, 3.95, 6.51], "Sn104": [0.67, 7.82, 7.6], "P105": [4.89, 10.86, 3.59]}}, {"charge": "−1", "unpaired_electrons": 0, "carriers": "some trapped elsewhere in the film", "formation_energy_in_r2scan_ev": 6.25, "correction_included_in_hse06_ev": 0.33, "bonds_of_the_added_P": "O at 1.52, O at 1.53, Sn at 2.47, Sn at 2.50 Å", "new_bonds_between_anions": ["O27–P105 at 1.53 Å", "O33–P105 at 1.52 Å"], "trapped_pairs": [{"what": "a pair of electrons", "mainly_on": [{"atom": "Sn97", "share": 0.25, "from_the_added_atom_angstrom": 4.4, "bonds": "O at 2.12, O at 2.21, O at 2.37 Å"}]}, {"what": "a pair of electrons", "mainly_on": [{"atom": "Sn101", "share": 0.26, "from_the_added_atom_angstrom": 4.4, "bonds": "O at 2.12, O at 2.19, O at 2.20 Å"}, {"atom": "Sn97", "share": 0.12, "from_the_added_atom_angstrom": 4.4, "bonds": "O at 2.12, O at 2.21, O at 2.37 Å"}, {"atom": "O37", "share": 0.11, "from_the_added_atom_angstrom": 5.2, "bonds": "Sn at 1.93, Sn at 2.01 Å"}]}], "other_minima": [{"uncorrected_energy_over_this_in_hse06_ev": 1.4, "unpaired_electrons": 0, "carriers": "on or beside the defect"}], "unpaired_electrons_tried_in_either_method": [0], "starts": {"HSE06": 3, "r²SCAN": 13}, "largest_force_ev_per_angstrom": 0.029, "relaxed_positions_of_atoms_that_moved_over_0.15_angstrom": {"O1": [0.87, 2.69, 5.57], "O2": [2.6, 5.32, 5.07], "O3": [7.47, -0.18, 5.98], "O4": [7.94, 1.74, 10.49], "O5": [7.69, 7.26, 9.48], "O6": [4.12, 10.12, 9.26], "O7": [3.0, 3.55, 3.1], "O8": [1.55, 7.31, 1.87], "O9": [3.51, 5.56, 1.76], "O10": [6.99, 8.62, 6.8], "O11": [3.38, 7.49, 3.74], "O12": [10.69, 2.53, 10.95], "O13": [3.86, 4.21, 7.57], "O14": [6.25, 5.1, 8.9], "O15": [4.84, 7.34, 8.68], "O16": [9.81, 7.47, 6.4], "O17": [1.32, 3.49, 8.39], "O18": [4.98, 0.21, 7.24], "O19": [2.73, 2.32, 0.74], "O20": [1.66, 8.2, 5.84], "O21": [6.06, 9.26, 10.65], "O22": [4.28, 8.68, 1.59], "O23": [6.01, 4.08, 0.17], "O24": [5.75, 0.7, 0.92], "O25": [0.95, 9.72, 3.32], "O26": [10.28, 8.73, 0.1], "O27": [3.45, -0.42, 3.54], "O28": [4.06, 8.95, 6.49], "O29": [2.12, -0.02, 6.26], "O31": [9.71, 0.65, 7.76], "O33": [5.29, 1.19, 4.19], "O34": [6.91, 6.12, 1.76], "O35": [3.12, 1.5, 8.4], "O36": [5.34, 6.43, 6.14], "O37": [-0.58, 1.02, 4.16], "O38": [3.61, 2.61, 5.76], "O39": [8.13, 6.6, 4.35], "O40": [9.58, 6.41, 1.56], "O41": [0.41, 0.24, 1.5], "O42": [7.87, 8.93, 1.09], "O43": [6.24, 3.4, 5.16], "O44": [5.43, 2.93, 2.28], "O45": [4.99, 6.83, 0.19], "O46": [6.67, 2.67, 7.43], "O49": [2.72, 6.98, 10.16], "O50": [7.53, -0.72, 9.08], "O51": [9.16, 8.94, 3.47], "O52": [3.48, 4.07, 10.17], "O53": [8.45, 3.27, 2.18], "O54": [2.48, 6.46, 7.53], "O55": [9.52, 10.72, 10.45], "O56": [7.8, 5.64, 6.8], "O57": [7.78, 11.45, 2.19], "O58": [10.83, 4.99, 7.04], "O60": [1.71, 9.31, 8.56], "O61": [0.67, 4.23, 2.34], "O62": [6.31, 8.26, 3.09], "O63": [2.35, 9.68, 0.42], "O64": [1.15, 0.68, 9.53], "O65": [8.62, 4.14, 4.87], "O66": [10.1, 9.98, 5.82], "O67": [9.64, 8.97, 8.38], "O68": [0.31, 6.46, 4.02], "O69": [5.25, 5.32, 3.72], "Sn70": [1.96, 5.62, 3.11], "Sn72": [9.59, 5.64, 5.63], "Sn73": [7.1, 2.06, 1.52], "Sn74": [8.54, 10.02, 7.06], "Sn75": [3.41, 7.13, 5.81], "Sn76": [6.21, 9.98, 1.71], "Sn77": [0.97, 10.19, 10.41], "Sn78": [2.51, 9.07, 2.38], "Sn80": [10.31, 4.61, 9.01], "Sn81": [4.12, 3.78, 0.99], "Sn82": [4.99, 6.84, 2.37], "Sn84": [6.58, 6.9, 7.75], "Sn85": [0.41, 0.79, 5.89], "Sn86": [3.05, 10.54, 7.55], "Sn87": [4.23, 8.35, 10.42], "Sn88": [3.74, 5.65, 8.97], "Sn89": [5.71, 9.89, 5.76], "Sn90": [6.75, 5.32, 5.03], "Sn91": [4.62, 3.18, 4.12], "Sn92": [0.1, 8.44, 4.56], "Sn93": [9.74, 4.37, 1.23], "Sn94": [8.57, 8.99, 10.08], "Sn95": [9.62, 10.76, 2.77], "Sn96": [5.87, -0.01, 9.88], "Sn97": [1.42, 2.19, 2.71], "Sn98": [2.13, 2.45, 9.9], "Sn99": [9.75, 1.3, 9.65], "Sn100": [8.16, 7.46, 2.56], "Sn101": [8.04, 2.3, 5.74], "Sn102": [0.63, 7.08, 0.09], "Sn103": [2.07, 3.93, 6.49], "Sn104": [0.7, 7.83, 7.59], "P105": [4.89, 10.87, 3.61]}}]}